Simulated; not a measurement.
{"formula": "La4Sc", "space_group": "I4/mmm", "property": "magnetic moments under pressure", "method": {"name": "r²SCAN, from cells of slightly less and more volume with the shape and atoms relaxed, at 0 K", "program": "dft", "known_error": "In our tests of r²SCAN on three strongly magnetic metals, the net moment's fall with pressure was within 12% of the measured one in two of them, but three times too small in YFe₂, and in 29 crystals whose d ln m/d ln V was 1 or more, another meta-GGA found no magnetic order in half, and typically differed by a factor of two in the rest."}, "notes": ["The remaining notes are on the crystal's structure and ground state.", "r²SCAN can give a metal moments that are too large, or that the real one lacks, and can choose the wrong order."], "structure": {"cell": {"a": 3.713, "c": 25.755}, "sites": [["La", "4e", 0, 0, 0.1971], ["La", "4e", 0, 0, 0.4063], ["Sc", "2a", 0, 0, 0]], "relaxed_in": "r²SCAN", "starting_structure": "a calculated one from the Alexandria database"}, "values": {"log_moment_slope_with_log_volume": 1.45, "hydrostatic_bulk_modulus_GPa": 26.2}, "ground_state": {"method": "r²SCAN", "program": "dft", "energy_above_hull_meV_per_atom": 23, "magnetic_order": "ferromagnetic"}, "notes_on_the_results": {"notes": ["With 2% less and more volume (steps of 0.02 in ln V), and the shape and atoms relaxed, in the same magnetic order, the pressure changes by +0.53 and −0.52 GPa, which is a bulk modulus of 26.2 GPa. Each 1% of volume changes a by 0.42% and c by 0.17%.", "The integral of the spin density's size, which is 0.77 μB per atom, changes by −3.01% when squeezed and by +2.78% when stretched, so d ln m/d ln V is 1.45. The net moment changes by +0.023 and −0.021 μB per formula unit."]}, "run_times": {"this_property": ["r²SCAN relaxation in a fixed cell, 5 runs (5 atoms, 484 k-points, spin-polarised): from 20 s (1 step) to 38 s (3 steps) on 16 vCPUs (Intel Xeon), summing to 2.3 min."]}}